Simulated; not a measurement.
{"material": "amorphous SiO₂/largely crystalline HfO₂ with an oxide layer of 50% B and 50% V", "family": "dipole layers between amorphous silica and largely crystalline hafnia", "design": {"dopant": "B", "codopant": "V", "share": 50}, "added_cations_1e14_per_cm2": {"B": 3.63, "V": 3.63}, "method": "Learned potentials made this structure. NEP89 quenched the two films, and PET-MAD relaxed them, and then, with every mass set to 25 u, melted the middle of the stack at 5000 K, held it at 3200 K for 4.5 ps, cooled it to 1400 K in 9 ps and then to 100 K, and relaxed it. r²SCAN at 500 eV (PAW, Γ point, dipole correction) then relaxed it for up to 12 steps, towards 0.12 eV/Å. Atoms tagged 0 stayed where the potentials put them, and those tagged 2 moved as one body. The undoped stacks' and crystalline oxides' values were calculated beforehand in the DFT code, with the same PAW files. A threshold shift is the vacuum step of a blank, which is the same stack with a layer of HfO₂, less this stack's.", "check_against_measurements": "This method missed its check: for six elements, differences between mean shifts were 0.32 V off, where 0.25 was allowed and predicting no change gives 0.44. That supports a large change's direction, and not its size. The other quantities are unchecked. No measured shift was compared for B. No measured shift was compared for V.", "limits": "There is no silicon channel, gate metal or fixed charge, and the layer was put at the interface by hand. The potentials have no explicit long-range electrostatics. PET-MAD's energies favour large dipoles more than r²SCAN's do, so it probably exaggerates differences between layers. The slab's free faces can set its gap. The melt's height is fixed by an assumed volume for each oxide, which the added thickness mostly repeats.", "note": "This is one small glass. Its step scatters from glass to glass by 0.6 to 1.2 V, depending on the layer, so only the mean of many is a prediction. A state's shares are as the DFT code divides it among the atoms, and another division would give other shares.", "zero_of_the_shifts": "The blank only adds HfO₂ to HfO₂, which should shift nothing, yet its vacuum step lies 0.26 ± 0.05 V from that of the stack with no layer, for an unknown cause. So the zero of these shifts is unsure by about that much, and those from the blank were mostly more negative than the measured ones. This layer's mean shift is negative from the blank and positive from the stack with no layer, so the calculation doesn't show which way it moves a threshold.", "threshold_shift_of_all_cells_V": {"mean": -0.164, "standard_error": 0.074, "cells": 119, "mean_from_the_stack_with_no_layer": 0.111}, "r2SCAN": {"vacuum_step_hafnia_less_silica_eV": -0.826, "slab_gap_eV": 2.568, "highest_filled_state_shares": {"O": 0.95, "Si": 0.0, "Hf": 0.05, "B": 0.0, "V": 0.0}, "lowest_empty_state_shares": {"O": 0.29, "Si": 0.0, "Hf": 0.03, "B": 0.01, "V": 0.67}, "threshold_shift_V": -0.667, "largest_force_left_eV_per_angstrom": 0.08, "dopants": {"B": {"effective_coordination_number": 2.97, "oxygen_bond_angstrom": 1.365, "share_of_its_oxygens_on_Si": 0.27, "share_of_its_oxygens_on_Hf": 0.36}, "V": {"effective_coordination_number": 3.91, "oxygen_bond_angstrom": 1.716, "share_of_its_oxygens_on_Si": 0.0, "share_of_its_oxygens_on_Hf": 0.82}}, "Si_O_Si_bridges": 45, "oxygens_on_one_Si": 6, "O_O_bonds": 0}, "HSE06_on_that_structure": {"vacuum_step_hafnia_less_silica_eV": -0.922, "slab_gap_eV": 3.757}, "structure_from_the_learned_potentials": {"cell_angstrom": [10.5, 10.5, 29.0], "elements": "O Si Si O O Si Si O O Si O O Si O O O O O Si O O O O O O O O O Si O O Si O O O Si Si O O O Si O O O Si O O Si O O Si Si Si O Si O O O O Si O O Si Si Si O Si Si O O O O Hf Hf O Hf Hf O O O Hf Hf O O O O O O O O O O Hf O O O Hf Hf Hf O O O O O O Hf O Hf O O O O O O O O O Hf Hf Hf O O O Hf O O O Hf O O Hf Hf Hf O O Hf O O Hf O O Hf O Hf O O O B O V B B O V O V O O O O B O O O O O V O", "tags": "100010111110100100110000101010101110111100001000010111000110101000100110121112112212122212122221121221112221121211222221211111121211212222111122111111111111111111111111", "positions_angstrom": [[10.226, 0.092, 9.811], [2.773, 7.508, 5.928], [5.548, 6.995, 6.732], [3.584, 1.217, 7.673], [2.901, 1.233, 10.253], [3.217, 6.475, 8.438], [10.486, 5.017, 10.412], [3.162, 2.288, 12.674], [4.837, 10.181, 9.483], [6.184, 9.908, 10.352], [8.245, 2.413, 9.209], [2.497, 7.604, 7.527], [2.685, 0.948, 11.843], [8.548, 8.969, 5.77], [0.393, 4.509, 6.506], [10.111, 8.962, 11.865], [6.854, 7.806, 7.244], [10.115, 5.268, 8.869], [4.117, 1.099, 9.197], [5.933, 8.475, 11.057], [9.142, 8.653, 8.34], [6.147, 5.694, 5.97], [2.276, 0.732, 5.54], [8.913, 0.657, 7.307], [1.48, 4.408, 10.6], [10.33, 0.14, 5.162], [1.098, 0.668, 12.02], [8.212, 4.478, 7.214], [10.225, 0.03, 11.456], [4.796, 1.503, 5.39], [9.36, 4.017, 10.975], [2.027, 4.667, 6.46], [2.939, 6.559, 10.017], [8.968, 0.748, 12.165], [5.265, 2.18, 9.614], [0.05, 9.358, 8.76], [5.433, 3.778, 9.418], [3.954, 7.508, 13.811], [6.325, 0.246, 11.82], [1.891, 7.775, 12.209], [6.69, 4.342, 6.671], [7.545, 0.778, 5.046], [4.416, 7.71, 5.776], [2.776, 3.269, 6.05], [7.47, 1.24, 12.471], [5.593, 3.934, 7.813], [2.401, 5.958, 5.492], [9.656, 5.201, 7.322], [9.346, 6.672, 6.711], [7.306, 2.656, 11.749], [8.824, 0.057, 5.775], [2.913, 5.137, 10.836], [0.598, 7.85, 11.234], [0.901, 8.324, 9.699], [1.202, 10.078, 5.868], [2.55, 5.073, 7.948], [4.798, 6.534, 8.092], [10.388, 6.404, 11.226], [4.155, 4.355, 10.193], [6.364, 1.635, 5.803], [6.797, 4.409, 10.033], [6.475, 1.238, 7.386], [7.97, 3.387, 10.49], [3.366, 1.736, 6.157], [7.773, 1.135, 8.369], [0.888, 9.844, 7.458], [2.612, 6.764, 13.254], [8.456, 7.984, 7.036], [6.737, 3.186, 5.558], [3.09, 5.444, 12.411], [7.41, 10.442, 9.447], [1.851, 8.677, 5.274], [4.622, 3.629, 19.735], [4.57, 2.233, 23.528], [9.669, 0.912, 17.669], [8.048, 3.856, 19.737], [10.226, 9.591, 16.52], [2.819, 1.085, 23.952], [0.682, 0.56, 15.489], [4.369, 3.87, 17.673], [2.816, 10.151, 22.424], [6.322, 10.149, 22.423], [8.403, 4.423, 17.906], [4.569, 3.486, 21.946], [6.011, 2.999, 15.483], [6.322, 8.776, 23.893], [9.82, 8.775, 23.904], [8.08, 8.738, 21.941], [4.05, 9.42, 15.92], [2.817, 6.337, 23.953], [3.379, 3.299, 14.829], [4.57, 0.762, 22.137], [9.817, 4.896, 22.429], [8.069, 6.014, 22.133], [6.32, 1.084, 23.951], [1.248, 2.898, 13.891], [8.156, 8.481, 19.656], [4.569, 7.484, 23.525], [1.102, 5.522, 19.739], [1.061, 8.738, 21.941], [8.072, 3.488, 21.944], [0.796, 5.376, 17.891], [2.752, 9.797, 20.29], [4.654, 9.852, 18.684], [1.068, 0.765, 22.136], [2.816, 4.897, 22.431], [4.568, 6.011, 22.138], [2.827, 0.494, 18.532], [6.251, 4.747, 20.282], [6.321, 3.526, 23.899], [2.874, 4.579, 20.225], [8.071, 0.765, 22.132], [9.947, 7.405, 19.758], [9.796, 4.802, 20.346], [1.068, 3.487, 21.949], [2.815, 8.777, 23.892], [6.319, 6.336, 23.951], [8.071, 2.232, 23.526], [6.319, 4.898, 22.428], [5.051, 8.963, 12.813], [4.57, 8.736, 21.941], [4.23, 1.676, 19.453], [4.754, 5.46, 15.566], [4.39, 8.113, 19.653], [3.992, 7.234, 17.938], [1.024, 3.104, 16.624], [9.841, 10.049, 20.208], [8.071, 7.484, 23.524], [6.51, 2.418, 19.355], [9.815, 3.524, 23.902], [7.06, 9.49, 16.024], [9.94, 4.518, 16.705], [1.066, 7.485, 23.525], [2.321, 7.182, 19.93], [9.816, 6.332, 23.953], [9.819, 10.146, 22.426], [9.819, 1.081, 23.954], [1.067, 6.012, 22.137], [1.01, 8.668, 19.86], [8.534, 8.977, 17.77], [9.229, 2.207, 19.915], [4.558, 7.483, 16.108], [2.819, 3.526, 23.904], [1.068, 2.231, 23.531], [6.32, 8.971, 14.208], [6.379, 7.741, 16.569], [3.507, 1.092, 16.723], [4.222, 0.258, 15.955], [3.6, 10.254, 12.417], [0.418, 2.245, 15.321], [0.584, 6.806, 15.232], [6.128, 1.775, 14.887], [6.625, 0.514, 17.472], [5.957, 0.754, 18.985], [7.147, 1.496, 14.028], [10.212, 1.089, 19.21], [1.655, 6.317, 14.46], [9.39, 2.931, 15.34], [5.311, 0.706, 15.168], [6.812, 10.28, 20.11], [2.597, 2.852, 13.776], [6.339, 7.696, 19.743], [8.774, 9.71, 15.232], [1.335, 1.682, 19.209], [0.682, 8.023, 15.791], [1.238, 9.661, 18.119], [4.554, 3.876, 15.98], [10.014, 5.986, 15.422]]}, "structure_after_r2SCAN": {"cell_angstrom": [10.5, 10.5, 29.0], "elements": "O Si Si O O Si Si O O Si O O Si O O O O O Si O O O O O O O O O Si O O Si O O O Si Si O O O Si O O O Si O O Si O O Si Si Si O Si O O O O Si O O Si Si Si O Si Si O O O O Hf Hf O Hf Hf O O O Hf Hf O O O O O O O O O O Hf O O O Hf Hf Hf O O O O O O Hf O Hf O O O O O O O O O Hf Hf Hf O O O Hf O O O Hf O O Hf Hf Hf O O Hf O O Hf O O Hf O Hf O O O B O V B B O V O V O O O O B O O O O O V O", "tags": "100010111110100100110000101010101110111100001000010111000110101000100110121112112212122212122221121221112221121211222221211111121211212222111122111111111111111111111111", "positions_angstrom": [[10.229, 0.088, 9.806], [2.773, 7.508, 5.928], [5.548, 6.995, 6.732], [3.584, 1.217, 7.673], [2.892, 1.159, 10.219], [3.217, 6.475, 8.438], [10.462, 4.982, 10.406], [3.17, 2.19, 12.635], [4.858, 10.146, 9.416], [6.202, 9.86, 10.283], [8.235, 2.412, 9.209], [2.497, 7.604, 7.527], [2.69, 0.855, 11.805], [8.548, 8.969, 5.77], [0.393, 4.509, 6.506], [10.066, 8.921, 11.838], [6.854, 7.806, 7.244], [10.115, 5.268, 8.869], [4.124, 1.065, 9.183], [5.988, 8.405, 10.937], [9.142, 8.653, 8.34], [6.147, 5.694, 5.97], [2.276, 0.732, 5.54], [8.913, 0.657, 7.307], [1.453, 4.357, 10.553], [10.33, 0.14, 5.162], [1.107, 0.58, 12.011], [8.212, 4.478, 7.214], [10.216, -0.01, 11.448], [4.796, 1.503, 5.39], [9.335, 3.992, 10.98], [2.027, 4.667, 6.46], [2.934, 6.53, 10.019], [8.964, 0.724, 12.145], [5.26, 2.154, 9.612], [0.05, 9.358, 8.76], [5.42, 3.752, 9.414], [3.981, 7.421, 13.693], [6.324, 0.191, 11.75], [1.851, 7.729, 12.201], [6.69, 4.342, 6.671], [7.545, 0.778, 5.046], [4.416, 7.71, 5.776], [2.776, 3.269, 6.05], [7.45, 1.179, 12.434], [5.593, 3.934, 7.813], [2.401, 5.958, 5.492], [9.656, 5.201, 7.322], [9.346, 6.672, 6.711], [7.278, 2.609, 11.74], [8.824, 0.057, 5.775], [2.879, 5.089, 10.804], [0.567, 7.816, 11.221], [0.889, 8.306, 9.694], [1.202, 10.078, 5.868], [2.55, 5.073, 7.948], [4.798, 6.534, 8.092], [10.372, 6.365, 11.222], [4.128, 4.312, 10.175], [6.364, 1.635, 5.803], [6.772, 4.389, 10.048], [6.475, 1.238, 7.386], [7.944, 3.366, 10.501], [3.366, 1.736, 6.157], [7.773, 1.135, 8.369], [0.888, 9.844, 7.458], [2.6, 6.712, 13.216], [8.456, 7.984, 7.036], [6.737, 3.186, 5.558], [3.017, 5.366, 12.385], [7.435, 10.423, 9.415], [1.851, 8.677, 5.274], [4.535, 3.633, 19.602], [4.476, 2.248, 23.363], [9.589, 0.938, 17.472], [7.956, 3.857, 19.572], [10.14, 9.596, 16.365], [2.725, 1.1, 23.787], [0.577, 0.523, 15.247], [4.255, 3.835, 17.526], [2.722, 10.166, 22.26], [6.228, 10.164, 22.258], [8.31, 4.341, 17.722], [4.475, 3.501, 21.781], [5.923, 2.914, 15.385], [6.228, 8.791, 23.728], [9.726, 8.79, 23.739], [7.986, 8.753, 21.776], [3.997, 9.321, 15.776], [2.723, 6.352, 23.788], [3.282, 3.264, 14.75], [4.476, 0.776, 21.972], [9.723, 4.91, 22.264], [7.975, 6.029, 21.968], [6.226, 1.099, 23.786], [1.197, 2.91, 13.706], [8.071, 8.484, 19.515], [4.475, 7.499, 23.36], [1.008, 5.51, 19.574], [0.967, 8.753, 21.776], [7.978, 3.503, 21.779], [0.702, 5.27, 17.735], [2.653, 9.809, 20.132], [4.56, 9.843, 18.527], [0.974, 0.78, 21.971], [2.722, 4.912, 22.266], [4.474, 6.026, 21.973], [2.731, 0.499, 18.394], [6.16, 4.763, 20.113], [6.227, 3.541, 23.734], [2.791, 4.594, 20.064], [7.977, 0.78, 21.968], [9.855, 7.414, 19.6], [9.691, 4.81, 20.176], [0.974, 3.501, 21.784], [2.721, 8.792, 23.728], [6.225, 6.351, 23.787], [7.977, 2.246, 23.362], [6.225, 4.913, 22.263], [5.065, 8.856, 12.69], [4.476, 8.751, 21.776], [4.134, 1.68, 19.282], [4.75, 5.405, 15.412], [4.306, 8.113, 19.513], [3.977, 7.16, 17.826], [0.924, 3.024, 16.434], [9.746, 10.069, 20.044], [7.977, 7.499, 23.359], [6.398, 2.42, 19.23], [9.721, 3.538, 23.738], [6.995, 9.465, 15.915], [9.851, 4.443, 16.526], [0.972, 7.5, 23.361], [2.219, 7.188, 19.745], [9.722, 6.347, 23.789], [9.725, 10.161, 22.262], [9.725, 1.096, 23.789], [0.973, 6.027, 21.973], [0.915, 8.667, 19.707], [8.451, 9.002, 17.627], [9.131, 2.198, 19.733], [4.532, 7.4, 15.996], [2.725, 3.541, 23.739], [0.974, 2.246, 23.366], [6.306, 8.913, 14.082], [6.343, 7.698, 16.45], [3.369, 0.989, 16.542], [4.127, 0.163, 15.81], [3.607, 10.152, 12.34], [0.33, 2.209, 15.098], [0.56, 6.76, 15.172], [6.056, 1.691, 14.806], [6.546, 0.525, 17.34], [5.855, 0.758, 18.84], [7.107, 1.401, 13.988], [10.125, 1.088, 19.025], [1.721, 6.327, 14.497], [9.306, 2.908, 15.121], [5.238, 0.621, 15.06], [6.705, 10.291, 19.966], [2.552, 2.812, 13.672], [6.259, 7.715, 19.61], [8.693, 9.664, 15.079], [1.235, 1.706, 19.049], [0.569, 7.971, 15.753], [1.132, 9.69, 17.975], [4.491, 3.836, 15.852], [10.006, 5.904, 15.245]]}, "run_times": ["melt and quench of 2 cells with the learned potential PET-MAD, 64 runs (168 atoms): 3,073 to 8,856 s each on 4 vCPUs (AMD EPYC, Intel Xeon).", "r²SCAN relaxation, 128 runs (168 atoms): 133 to 904 s each on 16 vCPUs (AMD EPYC, Intel Xeon).", "HSE06 single point, 4 runs (168 atoms): 426 to 1,150 s each on 16 vCPUs (AMD EPYC, Intel Xeon)."]}